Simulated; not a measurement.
{"formula": "Rb3BAs2", "space_group": "C2/c", "property": "relaxed structure and formation energy", "method": {"name": "r²SCAN+rVV10", "program": "dft", "known_error": "On compounds with a large volume per atom in our tests, it missed measured formation enthalpies by 0.06 eV per atom and volumes by 1.7% on average. Its competing phases and elements may have used one too. Put on one zero, their energies agreed within 0.13 meV per atom in nine of ten, but about one magnetic run in fifty ended in another state."}, "notes": ["A learned potential took the relaxation's first steps, and DFT finished it. No distortion of lower symmetry was looked for, except any that an order of spins or orbitals brings, so the crystal may be unstable against one.", "The hull is built from a list of measured and predicted phases of these elements, in the same method. Most of those were relaxed by a learned potential and then loosely by DFT, which in a few left the potential's cell as it was.", "A label such as Rb1 counts that element's sites, in the structure's order.", "Our list of phases has no other structure of this formula, so none was compared.", "The gap in r²SCAN+rVV10 is typically 20 to 30% too narrow, by our tests."], "structure": {"cell": {"a": 9.693, "b": 9.356, "c": 9.621, "beta": 111.25}, "sites": [["Rb", "4e", 0, 0.1502, 0.25], ["Rb", "8f", 0.2058, 0.447, 0.9833], ["B", "4e", 0, 0.7833, 0.25], ["As", "8f", 0.126, 0.2201, 0.6421]], "relaxed_in": "r²SCAN+rVV10", "before_relaxation": {"source": "a calculated one from the Materials Project", "space_group": "C2/c", "cell": {"a": 9.849, "b": 9.484, "c": 9.615, "beta": 110.68}, "sites": [["Rb", "4e", 0, 0.1483, 0.25], ["Rb", "8f", 0.2037, 0.447, 0.9815], ["B", "4e", 0, 0.7833, 0.25], ["As", "8f", 0.1272, 0.2209, 0.6442]]}}, "values": {"formation_energy_eV_per_atom": -0.5, "energy_above_hull_meV_per_atom": 0, "cohesive_energy_eV_per_atom": 2.99, "band_gap_eV": 1.81, "gap_is_direct": false, "least_direct_gap_eV": 2.0, "density_g_per_cm3": 3.41, "volume_Å3_per_atom": 33.88, "magnetic_order": "none", "dimensions_of_bonding": 3, "is_polar": false, "nearest_neighbours_Å": {"B–As": 1.87, "Rb–B": 3.23}, "neighbours": {"Rb1": "1 B at 3.43 Å, 6 As (2 at 3.58, 2 at 3.60 and 2 at 3.94 Å) and 4 Rb (2 at 3.61 and 2 at 4.32 Å)", "Rb2": "2 B at 3.23 and 3.43 Å, 6 As at 3.47 to 4.11 Å and 4 Rb (2 at 3.61 to 3.77 and 2 at 4.23 to 4.32 Å)", "B": "2 As at 1.87 Å (178° apart) and 5 Rb (2 at 3.23 and 3 at 3.43 Å)", "As": "1 B at 1.87 Å and 8 Rb at 3.47 to 3.94 Å"}, "lowest_mixture_of_other_formulas": [{"formula": "Rb5As4", "space_group": "C2/m", "share_of_atoms": 0.536, "formation_energy_eV_per_atom": -0.565, "structure_is_by_analogy": true}, {"formula": "Rb3As", "space_group": "P6_3/mmc", "share_of_atoms": 0.27, "formation_energy_eV_per_atom": -0.417, "structure_is_from": "the Materials Project"}, {"formula": "B6As", "space_group": "R-3m", "share_of_atoms": 0.194, "formation_energy_eV_per_atom": -0.211, "structure_is_from": "the Materials Project"}], "energy_above_that_mixture_meV_per_atom": -44}, "measured": ["Measured at an unlisted temperature: a = 9.772 Å, b = 9.443 Å, c = 9.649 Å and β = 111.08° (Zeitschrift für Kristallographie 210, 779, 1995; COD 8103899). The relaxed volume is 2.1% smaller. Only the cell is compared, since that entry's coordinates are uncertain.", "Measured: density 3.334 g/cm³ (monoclinic, single crystal, X-ray density).", "Measured: volume 34.62 Å³/atom (diffraction)."], "notes_on_the_results": {"notes": ["The formation energy is relative to bcc Rb, α-rhombohedral B and grey As.", "The relaxed crystal is itself among the listed phases, one from the Materials Project, and the Materials Project or the COD lists a sample in its space group.", "No moments survive from a start with parallel spins.", "The band gap is indirect, from the zone-boundary point k = (0, 1, 0) to Γ. The least direct gap lies at a point near k = (0.58, 0, −0.46). Here k is in the reciprocal axes of the conventional cell."]}, "run_times": {"relaxation_and_ground_state": ["The learned potential PET-MAD, first guess at the structure, which DFT may not use (12 atoms): 12 s on 4 vCPUs (AMD EPYC).", "r²SCAN+rVV10 single point (12 atoms, 30 k-points, spin-polarised): 14 s on 4 vCPUs (AMD EPYC).", "r²SCAN+rVV10 single point (12 atoms, 96 k-points): 7 s on 16 vCPUs (AMD EPYC).", "r²SCAN+rVV10 relaxation (12 atoms, 30 k-points, 5 steps): 7 s on 16 vCPUs (AMD EPYC).", "r²SCAN+rVV10 single point with band energies, 2 runs (12 atoms, 30 k-points): 7 s (bands at 20 k-points) and 11 s (bands at 72 k-points) on 16 vCPUs (AMD EPYC).", "r²SCAN+rVV10 single point with band energies (12 atoms, 30 k-points, bands at 15 k-points): 14 s on 4 vCPUs (AMD EPYC).", "Together these used 11 vCPU-minutes."]}}